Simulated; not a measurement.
{"formula": "RbK2UF6", "space_group": "R3", "property": "magnetic ground state among collinear orders", "method": {"name": "r²SCAN+U (U = 1 eV on uranium)", "program": "dft", "known_error": "On oxides and halides of Ce and uranium we have tested it on only two measured magnets, which are too few to give its error."}, "notes": ["The moments are spins alone, and a site's is that within a sphere whose radius is about 0.4 of its atom's shortest bond.", "The values with spin–orbit coupling rest on a further run, with no atom moved and the spins started along c. All the others leave it out. A small change in an actinide's spin doesn't show that the coupling matters little.", "The moments on uranium are the spins alone, without the orbital moment, which opposes the spin and is usually as large or larger. The real moments on uranium, and their order, may be quite different, or they may vanish.", "In our tests on UO₂, CeO₂ and CeF₃, the gap in r²SCAN+U was about 1 to 3 eV too narrow (against the measured gaps in Chen and Kaltsoyannis, J. Phys. Chem. C 126, 11426, 2022; Lukens et al., Chemical Science, 2023; and Itoh et al., Journal of Luminescence, 2009).", "With spin–orbit coupling a gap in r²SCAN+U is usually too narrow, so it needn't be nearer the real one than the gap without."], "caution": "Some of these results are doubtful; see the notes after them.", "values": {"magnetic_order": "ferromagnetic", "kind_of_order_is_decided_in_this_method": false, "net_moment_μB_per_formula_unit": 3.0, "magnetisation_T": 0.16, "site_moments_μB": {"U": 2.47}, "with_spin_orbit": {"sizes_of_spin_moments_μB": {"U": 2.36}, "net_spin_moment_μB_per_formula_unit": 2.9}, "without_it_on_the_same_k_points": {"sizes_of_spin_moments_μB": {"U": 2.47}, "net_spin_moment_μB_per_formula_unit": 3.0}, "list_of_orders": [{"order": "parallel spins", "energy_meV_per_magnetic_atom": 0}, {"order": "spins opposed in 2/3 of the U–U pairs at 6.63 Å and 1/3 at 6.82 Å", "energy_meV_per_magnetic_atom": 0.1}, {"order": "spins opposed in none of the U–U pairs at 6.63 Å and all at 6.82 Å", "energy_meV_per_magnetic_atom": 0.2}, {"order": "spins opposed in 2/3 of the U–U pairs at 6.63 Å and 2/3 at 6.82 Å", "energy_meV_per_magnetic_atom": 0.2}]}, "structure": {"cell": {"a": 6.631, "c": 16.923}, "sites": [["Rb", "3a", 0, 0, 0], ["K", "3a", 0, 0, 0.2175], ["K", "3a", 0, 0, 0.7261], ["U", "3a", 0, 0, 0.5095], ["F", "9b", 0.0398, 0.3324, 0.1151], ["F", "9b", 0.078, 0.6769, 0.2683]], "relaxed_in": "r²SCAN+U (U = 1 eV on uranium)", "starting_structure": "a calculated one from the Alexandria database"}, "ground_state": {"method": "r²SCAN+U", "program": "dft", "energy_above_hull_meV_per_atom": 57}, "notes_on_the_results": {"notes": ["By their coarse meshes of k-points, the list's energies can be several meV off.", "The lowest orders that were compared lie within 1 meV per magnetic atom of each other, so in this method the crystal would order only below about 10 K, if at all, unless other pairs of spins couple more strongly.", "The magnetic order is undecided, since the lowest states are too close to rank with confidence. One of them has opposed spins and no net moment, and the values are for another.", "This is the lowest state found from five collinear starts. The list's distances and energies, per U, are from rougher runs with fewer k-points, on the structure relaxed from parallel spins. With the full k-points, and relaxed only where that promised a gain, the best other state lies 0.1 meV per U higher. The list leaves out the state without moments, which lies at +2340.", "The electrons with a U may settle in several states, and this is the lowest that a search found in this cell."]}}